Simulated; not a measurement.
{"formula": "BaCu2S3", "space_group": "Immm", "property": "orbital make-up of the electronic states", "method": {"name": "r²SCAN, with Löwdin's projections of the states", "program": "our DFT code", "known_error": "In our tests on 61 crystals, our DFT code and VASP agreed within 0.05 eV on a centre and 1 point on a share nine times in ten, but another choice of orbitals often changes a share by 10 to 60% of itself, and typically moves a centre by 0.1 eV, or by 0.3 for an early metal's d and 0.7 for a metal's p."}, "notes": ["Our DFT code projects the states on free atoms' orbitals, made orthogonal by Löwdin's method, and our own script averages over energy, so counts and shares are approximate.", "A shell's centre is the mean energy of the middle 80% of its filled states, over all its element's atoms, and its marks are the means around their 10% and 90% points. Its count includes its share of the bonds, so a formally empty shell has one too.", "Energies are from the Fermi level, and states are counted down to −12 eV, or −17 for Ba 5p and S 3p. A shell may have gaps between its marks, so its centre is a mean and needn't be a level. Weight in a distant band can pull a mark far out, and the centre too.", "Densities of states are of both spins, and are converged to about 5%, except beside narrow peaks and in dips. Those at the Fermi level are averaged over about 0.1 eV, so beside a steep edge they take in its tail.", "The rest of the states lies in shells that aren't named, such as most elements' outer s, or in no orbital, as between the atoms. Most metals' empty p shells aren't projected on, so their neighbours' counts and shares take in part of that weight.", "The empty d shell of Ba is projected on for the shares, and not for the counts.", "The d shell of Ba is wide enough to take in part of the neighbours' states, so its weight at the Fermi level can be too high.", "These states are calculated without spin–orbit coupling, which would split Ba 5p."], "structure": {"cell": {"a": 4.16, "b": 4.783, "c": 12.2}, "sites": [["Ba", "2a", 0, 0, 0], ["Cu", "4i", 0, 0, 0.3088], ["S", "2c", 0.5, 0.5, 0], ["S", "4j", 0.5, 0, 0.2235]], "relaxed_in": "r²SCAN", "starting_structure": "a calculated one from the Alexandria database"}, "values": {"filled_shells": {"Ba 5p": {"electrons_per_atom": 6.0, "centre_eV": -12.77, "lower_mark_eV": -13.6, "upper_mark_eV": -11.8}, "Cu 3d": {"electrons_per_atom": 9.5, "centre_eV": -2.74, "lower_mark_eV": -4.3, "upper_mark_eV": -1.2}, "S 3p": {"electrons_per_atom": 5.0, "centre_eV": -3.06, "lower_mark_eV": -5.6, "upper_mark_eV": -0.7}}, "states_at_the_fermi_level_per_eV_per_atom": 0.49, "mean_states_per_eV_per_atom_in_ranges_from_the_fermi_level": {"−1.5 to 0 eV": 0.76, "−0.3 to 0 eV": 0.51, "0 to 0.3 eV": 0.45, "0 to 1.5 eV": 0.22}, "shares_at_the_fermi_level_percent": {"S 3p": 60, "Cu 3d": 33, "Ba 5d": 2, "the rest": 4}, "states_at_the_fermi_level_per_eV_per_atom_of_its_element": {"Ba 5d": 0.056, "Cu 3d": 0.49, "S 3p": 0.59}}, "ground_state": {"method": "r²SCAN", "program": "our DFT code", "energy_above_hull_meV_per_atom": 54, "magnetic_order": "none"}, "notes_on_the_results": {"notes": ["Within 1.5 eV of the Fermi level the density of states, per eV and atom and averaged over about 0.1 eV, is highest (1.14) at the lower end of that range. Within 1.5 eV of the Fermi level it is lowest (0.000) at the upper end of that range.", "The remaining notes are on the crystal's structure and ground state.", "The crystal's relaxation began in space group Pmmn with 12 atoms in the primitive cell, and ended within 0.03 Å of the higher symmetry of space group Immm."]}, "run_times": {"this_property": ["Our DFT code, r²SCAN single point with density of states, 2 runs (6 atoms, 9×9×9 k-mesh, 17×17×17 k-mesh for the density of states): 22 to 26 s each on 16 vCPUs (AMD EPYC).", "Of these, the runs added for the analysis of the shells (methods run: r²SCAN) used 5.9 vCPU-minutes.", "Of these, the runs added for the analysis of the Fermi level (methods run: r²SCAN) used 6.9 vCPU-minutes.", "A calculation may also rest on runs that weren't added for it."]}}